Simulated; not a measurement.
{"formula": "Y3SiTe2", "space_group": "C2/c", "property": "orbital make-up of the electronic states", "method": {"name": "r²SCAN+rVV10, with Löwdin's projections of the states", "program": "our DFT code", "known_error": "In our tests on 61 crystals, our DFT code and VASP agreed within 0.05 eV on a centre and 1 point on a share nine times in ten, but another choice of orbitals often changes a share by 10 to 60% of itself, and typically moves a centre by 0.1 eV, or by 0.3 for an early metal's d and 0.7 for a metal's p."}, "notes": ["Our DFT code projects the states on free atoms' orbitals, made orthogonal by Löwdin's method, and our own script averages over energy, so counts and shares are approximate.", "A shell's centre is the mean energy of the middle 80% of its filled states, over all its element's atoms, and its marks are the means around their 10% and 90% points. Its count includes its share of the bonds, so a formally empty shell has one too.", "Energies are from the Fermi level, and states are counted down to −17 eV. A shell may have gaps between its marks, so its centre is a mean and needn't be a level. Weight in a distant band can pull a mark far out, and the centre too.", "Densities of states are of both spins, and are converged to about 5%, except beside narrow peaks and in dips. Those at the Fermi level are averaged over about 0.1 eV, so beside a steep edge they take in its tail.", "The rest of the states lies in shells that aren't named, such as most elements' outer s, or in no orbital, as between the atoms. Most metals' empty p shells aren't projected on, so their neighbours' counts and shares take in part of that weight.", "The d shell of Y is wide enough to take in part of the neighbours' states, so its weight in the filled states and at the Fermi level can be too high.", "These states are calculated without spin–orbit coupling, which would split Te 5p."], "structure": {"cell": {"a": 7.508, "b": 12.785, "c": 7.364, "beta": 109.68}, "sites": [["Y", "4c", 0.25, 0.25, 0], ["Y", "8f", 0.2155, 0.0733, 0.4952], ["Si", "4e", 0, 0.9104, 0.25], ["Te", "4e", 0, 0.259, 0.25], ["Te", "4e", 0, 0.5809, 0.25]], "relaxed_in": "r²SCAN+rVV10", "starting_structure": "a calculated one from the Alexandria database"}, "values": {"filled_shells": {"Y 4d": {"electrons_per_atom": 2.1, "centre_eV": -3.1, "lower_mark_eV": null, "upper_mark_eV": -0.7}, "Si 3p": {"electrons_per_atom": 3.3, "centre_eV": -1.94, "lower_mark_eV": -3.4, "upper_mark_eV": -1.4}, "Te 5s": {"electrons_per_atom": 1.6, "centre_eV": -12.52, "lower_mark_eV": -12.9, "upper_mark_eV": -12.1}, "Te 5p": {"electrons_per_atom": 4.5, "centre_eV": -4.18, "lower_mark_eV": -5.3, "upper_mark_eV": -2.9}}, "states_at_the_fermi_level_per_eV_per_atom": 0.31, "mean_states_per_eV_per_atom_in_ranges_from_the_fermi_level": {"−1.5 to 0 eV": 0.23, "−0.3 to 0 eV": 0.27, "0 to 0.3 eV": 0.37, "0 to 1.5 eV": 0.54}, "shares_at_the_fermi_level_percent": {"Y 4d": 83, "Te 5p": 6, "Si 3p": 5, "the rest": 6}, "states_at_the_fermi_level_per_eV_per_atom_of_its_element": {"Y 4d": 0.52, "Si 3p": 0.096, "Te 5s": 0.003, "Te 5p": 0.057}}, "ground_state": {"method": "r²SCAN+rVV10", "program": "our DFT code", "energy_above_hull_meV_per_atom": 20, "magnetic_order": "none"}, "notes_on_the_results": {"notes": ["Part of Y 4d lies far down, among the s bands, which pull its lower mark down to −8.2 eV, so that isn't given as a value.", "Within 1.5 eV of the Fermi level the density of states, per eV and atom and averaged over about 0.1 eV, is highest (0.86) at the upper end of that range. Within 1.5 eV of the Fermi level it is lowest (0.071) at −1.00 eV.", "The remaining notes are on the crystal's structure and ground state.", "The crystal lies 20 meV per atom above another structure of this formula, one built by analogy with a form of Nd₃SiTe₂, in space group Fddd."]}, "run_times": {"this_property": ["Our DFT code, r²SCAN+rVV10 single point with density of states (12 atoms, 180 k-points, 1,210-point k-mesh for the density of states): 71 s on 16 vCPUs (Intel Xeon)."]}}